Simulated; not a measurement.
{"series": "A molecule breaks one of a surface atom's bonds (the etchant: H₂O; the proton's relay: none; the surface: α-cristobalite SiO₂(101) with 4.9 single silanols per nm²; the site: 1; the atom's end groups: F; the atom's bonds to the solid: 3; the kind of bond: one to the solid)", "what_changes": "the atom's replaced neighbours, and where an atom has unlike bonds the one that breaks", "about": "These values are gathered from the members' own records, and the series may have further members that aren't given here. A pair of members is compared in the methods that have both. The methods disagree on it if two put it in opposite orders, each by more than any stated margin, and it's otherwise too close to tell if one is within that margin. Signs are counted likewise. A percentage is null where the mean size is within the margin. Agreement between methods doesn't show that they're right.", "quantities": [{"quantity": "the barrier from the lowest earlier minimum on the surface to the saddle, in eV", "methods_and_checks": ["Plane-wave PAW DFT on slabs in the DFT code, with no zero-point terms. A learned potential proposed the structures, r²SCAN+rVV10 converged them, and any other method is a single point on those. Where 17 saddles from the same search were set against experiments, mostly for small molecules on silicon and metals, r²SCAN+rVV10's energy from the gas was off by 0.38 eV on average (70% of their mean size), and too low in 16. Against seven measured activation energies of eliminations from silanes, halodisilanes and germanes in the gas, r²SCAN+rVV10 with zero-point terms was off by 0.18 eV on average (8%), and missed our mark on the changes between like reactions (0.28 eV off, or about 100% of their mean size). On those molecules ωB97M-V (7%) and CCSD(T) (5%) met our marks. The highest step of one atom's removal didn't predict the measured activation energies of eight whole etches of Si and SiO₂, and missed our mark. Three of those, all by halogens or their atoms, had a stage for which no path to a stable product was found, and the other five were off by 0.8 eV on average (about 80%). RPBE has no dispersion term, so can put a state that dispersion binds, as it does a large adsorbed molecule, far too high. The methods' agreement is therefore also counted without it. A value “on a cluster” is a hybrid's on the slab, corrected to the named method on a cluster that is cut from it, and so isn't independent of that hybrid's."], "agreement": {"margin": 0.03, "all methods but CCSD(T) on a cluster and RPBE": {"on_each_pair's_order": {"agree": 20, "disagree": 0, "too_close_to_tell": 1}}, "all methods": {"on_each_pair's_order": {"agree": 19, "disagree": 0, "too_close_to_tell": 2}}, "HSE06-D3(BJ) against r²SCAN+rVV10": {"on_each_pair's_order": {"agree": 20, "disagree": 0, "too_close_to_tell": 1}, "mean_difference": 0.09, "mean_absolute_difference_as_percent_of_the_mean_size": 5.0}, "rev-vdW-DF2 against r²SCAN+rVV10": {"on_each_pair's_order": {"agree": 20, "disagree": 0, "too_close_to_tell": 1}, "mean_difference": -0.0214, "mean_absolute_difference_as_percent_of_the_mean_size": 2.6}, "ωB97M-V against r²SCAN+rVV10": {"on_each_pair's_order": {"agree": 20, "disagree": 0, "too_close_to_tell": 1}, "mean_difference": 0.116, "mean_absolute_difference_as_percent_of_the_mean_size": 6.4}, "CCSD(T) on a cluster against r²SCAN+rVV10": {"on_each_pair's_order": {"agree": 20, "disagree": 0, "too_close_to_tell": 1}, "mean_difference": 0.206, "mean_absolute_difference_as_percent_of_the_mean_size": 11.4}, "RPBE against r²SCAN+rVV10": {"on_each_pair's_order": {"agree": 19, "disagree": 0, "too_close_to_tell": 2}, "mean_difference": 0.184, "mean_absolute_difference_as_percent_of_the_mean_size": 10.2}}}, {"quantity": "the largest rise on the whole way from the reactants to the products, any desorption included, in eV", "methods_and_checks": ["Plane-wave PAW DFT on slabs in the DFT code, with no zero-point terms. A learned potential proposed the structures, r²SCAN+rVV10 converged them, and any other method is a single point on those. Where 17 saddles from the same search were set against experiments, mostly for small molecules on silicon and metals, r²SCAN+rVV10's energy from the gas was off by 0.38 eV on average (70% of their mean size), and too low in 16. Against seven measured activation energies of eliminations from silanes, halodisilanes and germanes in the gas, r²SCAN+rVV10 with zero-point terms was off by 0.18 eV on average (8%), and missed our mark on the changes between like reactions (0.28 eV off, or about 100% of their mean size). On those molecules ωB97M-V (7%) and CCSD(T) (5%) met our marks. The highest step of one atom's removal didn't predict the measured activation energies of eight whole etches of Si and SiO₂, and missed our mark. Three of those, all by halogens or their atoms, had a stage for which no path to a stable product was found, and the other five were off by 0.8 eV on average (about 80%). RPBE has no dispersion term, so can put a state that dispersion binds, as it does a large adsorbed molecule, far too high. The methods' agreement is therefore also counted without it. A value “on a cluster” is a hybrid's on the slab, corrected to the named method on a cluster that is cut from it, and so isn't independent of that hybrid's."], "agreement": {"margin": 0.03, "all methods but CCSD(T) on a cluster and RPBE": {"on_each_pair's_order": {"agree": 20, "disagree": 0, "too_close_to_tell": 1}}, "all methods": {"on_each_pair's_order": {"agree": 19, "disagree": 0, "too_close_to_tell": 2}}, "HSE06-D3(BJ) against r²SCAN+rVV10": {"on_each_pair's_order": {"agree": 20, "disagree": 0, "too_close_to_tell": 1}, "mean_difference": 0.09, "mean_absolute_difference_as_percent_of_the_mean_size": 5.0}, "rev-vdW-DF2 against r²SCAN+rVV10": {"on_each_pair's_order": {"agree": 20, "disagree": 0, "too_close_to_tell": 1}, "mean_difference": -0.0214, "mean_absolute_difference_as_percent_of_the_mean_size": 2.6}, "ωB97M-V against r²SCAN+rVV10": {"on_each_pair's_order": {"agree": 20, "disagree": 0, "too_close_to_tell": 1}, "mean_difference": 0.116, "mean_absolute_difference_as_percent_of_the_mean_size": 6.4}, "CCSD(T) on a cluster against r²SCAN+rVV10": {"on_each_pair's_order": {"agree": 20, "disagree": 0, "too_close_to_tell": 1}, "mean_difference": 0.206, "mean_absolute_difference_as_percent_of_the_mean_size": 11.4}, "RPBE against r²SCAN+rVV10": {"on_each_pair's_order": {"agree": 19, "disagree": 0, "too_close_to_tell": 2}, "mean_difference": 0.184, "mean_absolute_difference_as_percent_of_the_mean_size": 10.2}}}, {"quantity": "the saddle's energy from the gas, in eV", "methods_and_checks": ["Plane-wave PAW DFT on slabs in the DFT code, with no zero-point terms. A learned potential proposed the structures, r²SCAN+rVV10 converged them, and any other method is a single point on those. Where 17 saddles from the same search were set against experiments, mostly for small molecules on silicon and metals, r²SCAN+rVV10's energy from the gas was off by 0.38 eV on average (70% of their mean size), and too low in 16. Against seven measured activation energies of eliminations from silanes, halodisilanes and germanes in the gas, r²SCAN+rVV10 with zero-point terms was off by 0.18 eV on average (8%), and missed our mark on the changes between like reactions (0.28 eV off, or about 100% of their mean size). On those molecules ωB97M-V (7%) and CCSD(T) (5%) met our marks. The highest step of one atom's removal didn't predict the measured activation energies of eight whole etches of Si and SiO₂, and missed our mark. Three of those, all by halogens or their atoms, had a stage for which no path to a stable product was found, and the other five were off by 0.8 eV on average (about 80%). RPBE has no dispersion term, so can put a state that dispersion binds, as it does a large adsorbed molecule, far too high. The methods' agreement is therefore also counted without it. A value “on a cluster” is a hybrid's on the slab, corrected to the named method on a cluster that is cut from it, and so isn't independent of that hybrid's."]}, {"quantity": "the adsorption energy, in eV", "methods_and_checks": ["Plane-wave PAW DFT on slabs in the DFT code, with no zero-point terms. A learned potential proposed the structures, r²SCAN+rVV10 converged them, and any other method is a single point on those. Where 17 saddles from the same search were set against experiments, mostly for small molecules on silicon and metals, r²SCAN+rVV10's energy from the gas was off by 0.38 eV on average (70% of their mean size), and too low in 16. Against seven measured activation energies of eliminations from silanes, halodisilanes and germanes in the gas, r²SCAN+rVV10 with zero-point terms was off by 0.18 eV on average (8%), and missed our mark on the changes between like reactions (0.28 eV off, or about 100% of their mean size). On those molecules ωB97M-V (7%) and CCSD(T) (5%) met our marks. The highest step of one atom's removal didn't predict the measured activation energies of eight whole etches of Si and SiO₂, and missed our mark. Three of those, all by halogens or their atoms, had a stage for which no path to a stable product was found, and the other five were off by 0.8 eV on average (about 80%). RPBE has no dispersion term, so can put a state that dispersion binds, as it does a large adsorbed molecule, far too high. The methods' agreement is therefore also counted without it. A value “on a cluster” is a hybrid's on the slab, corrected to the named method on a cluster that is cut from it, and so isn't independent of that hybrid's."]}, {"quantity": "the reaction energy, in eV"}]}